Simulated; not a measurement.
{"material": "amorphous Ti₀.₇Hf₀.₃O₂ on InSb", "family": "amorphous insulators on silicon, germanium and other cubic channels", "design": {"channel": "InSb", "host": "Ti", "guest": "Hf", "share": 0.3, "nitrogen": 0}, "what": "one cell of amorphous Ti₀.₇Hf₀.₃O₂", "formula": "Hf10Ti24O68", "method": "Quenched from the melt with the learned potential PET-MAD, which also gave the vibrations, and relaxed with its cell in r²SCAN (our DFT code). The gap with vibrations is from one snapshot, so its difference from the gap at rest is noisy. A gap is at Γ. It passes over one filled level for every 20 anions, and up to as many empty ones that are spread over fewer than ten atoms. The number of empty levels that are passed over is 0 in r²SCAN, 1 in HSE06, and in dielectric-dependent PBE0 0 at rest and 0 in the snapshot. So those four gaps may not all end on the same level. With no empty level passed over in each, and the same filled ones, the gaps would be 3.23, 4.42, 5.00 and 5.01 eV. Our DFT code is version 0.2.0, and VASP is version 6.6.1, in our patched build r10. PET-MAD gives forces in two ways, as the gradient of its energy and by a quicker direct prediction, which needn't agree with it. This cell was quenched with the gradient, and the glasses in the method's own check against measurements with the direct forces. The optical permittivity is from r²SCAN in VASP.", "check_against_measurements": {"summary": "This method failed its check, against internal photoemission from one group on 12 channels and photoemission from seven groups on silicon. Between channels, a change in the insulator's conduction edge over the channel's valence edge was 0.68 eV off (root mean square), where 0.5 was allowed and predicting no change gives 0.70. A change of insulator was 0.69 eV off for electrons, against 0.64, and 0.87 for holes, against 0.92. Without silica, both were about twice as far off as predicting no change. Against internal photoemission, the conduction edges of insulators other than silica lay 0.5 eV too low on silicon, on average, and 0.5 eV too high on germanium. Barriers for holes were 0.7 eV too high on average, and Al₂O₃'s and HfO₂'s on silicon 0.9 to 2.3 eV too high. Nine of the alloy channels weren't compared, SiGe among them. The channel's gap, which the barrier for electrons subtracts, is unchecked, as are the density, the permittivity and the bonds.", "properties": {}}, "caveats": ["By our own rule, a cell is partly crystallised if its cations' strongest Bragg peak is over half a perfect crystal's. Glassy ones have 0.15 to 0.4 of it, and some lie between.", "The hybrid's gaps of these glasses can miss those of real films by about 2 eV either way. Silica's is 9.9 eV against a measured 8.9 (Afanas'ev and Stesmans, 2000)."], "quench_ps": 13.8, "partly_crystallised": false, "density_g_cm3": 4.89, "optical_permittivity_zz": 4.34, "gap_ev": {"r2scan": 3.227, "hse06": 4.495, "dielectric_dependent_pbe0": 5.003, "dielectric_dependent_pbe0_with_vibrations": 5.009}, "cations": {"Hf": {"anions_around": 6.5, "median_bond_angstrom": 2.127}, "Ti": {"anions_around": 5.208, "median_bond_angstrom": 1.908}}, "largest_force_left_ev_angstrom": 0.061, "structure_from_learned_potential": {"lattice_angstrom": [[11.153, 0.0, 0.0], [0.0, 11.153, 0.0], [0.0, 0.0, 11.153]], "sites_fractional": [["Hf", 0.7681, 0.5826, 0.886], ["O", 0.0766, 0.774, 0.3606], ["Ti", 0.6431, 0.818, 0.7016], ["O", 0.0706, 0.4257, 0.2951], ["Ti", 0.4418, 0.2369, 0.3522], ["O", 0.8449, 0.8621, 0.2787], ["O", 0.8419, 0.8165, 0.6225], ["Ti", 0.2333, 0.3567, 0.2669], ["O", 0.2352, 0.6156, 0.315], ["O", 0.1951, 0.9635, 0.2859], ["O", 0.2705, 0.2027, 0.3132], ["Ti", 0.3947, 0.4657, 0.697], ["O", 0.1635, 0.723, 0.9276], ["O", 0.877, 0.9698, 0.9863], ["O", 0.4571, 0.6577, 0.3905], ["Ti", 0.4427, 0.8585, 0.0542], ["Ti", 0.4485, 0.2024, 0.8188], ["Ti", 0.839, 0.2821, 0.9549], ["Hf", 0.1746, 0.7939, 0.2206], ["Hf", 0.7554, 0.0801, 0.6676], ["O", 0.3064, 0.5053, 0.9542], ["O", 0.4244, 0.7137, 0.9915], ["O", 0.5716, 0.1353, 0.6822], ["O", 0.3128, 0.2379, 0.9031], ["O", 0.7673, 0.247, 0.6], ["O", 0.46, 0.4904, 0.543], ["O", 0.6867, 0.5429, 0.0383], ["O", 0.8514, 0.568, 0.7034], ["O", 0.4938, 0.8781, 0.6937], ["Hf", 0.0588, 0.3598, 0.4895], ["O", 0.9949, 0.8756, 0.8107], ["Ti", 0.3154, 0.6519, 0.8929], ["Ti", 0.9278, 0.1285, 0.3984], ["Hf", 0.037, 0.471, 0.0995], ["O", 0.6484, 0.725, 0.5467], ["O", 0.8726, 0.3948, 0.0702], ["O", 0.3719, 0.8253, 0.2101], ["Hf", 0.6913, 0.0346, 0.9631], ["Hf", 0.2283, 0.0493, 0.4274], ["O", 0.6546, 0.9648, 0.5608], ["Ti", 0.6862, 0.1701, 0.2126], ["O", 0.0861, 0.6369, 0.1523], ["O", 0.7096, 0.9445, 0.7931], ["Ti", 0.8281, 0.3941, 0.6697], ["O", 0.9053, 0.2963, 0.4126], ["O", 0.8841, 0.5596, 0.2179], ["O", 0.741, 0.4542, 0.5256], ["O", 0.5417, 0.1269, 0.9214], ["Ti", 0.4476, 0.8148, 0.3598], ["Ti", 0.9665, 0.059, 0.8707], ["O", 0.6555, 0.5564, 0.3019], ["O", 0.7491, 0.1398, 0.3705], ["O", 0.6602, 0.6953, 0.8059], ["O", 0.5653, 0.2945, 0.4447], ["O", 0.391, 0.3941, 0.2963], ["Ti", 0.489, 0.023, 0.6059], ["O", 0.5251, 0.1643, 0.234], ["O", 0.9599, 0.0852, 0.2475], ["O", 0.7924, 0.1474, 0.8406], ["Ti", 0.7264, 0.3045, 0.434], ["Ti", 0.2715, 0.9799, 0.824], ["O", 0.4043, 0.6127, 0.7617], ["O", 0.1897, 0.3651, 0.1098], ["O", 0.265, 0.6428, 0.5553], ["O", 0.9418, 0.0636, 0.7016], ["O", 0.4065, 0.1034, 0.47], ["O", 0.1334, 0.9506, 0.5614], ["O", 0.7844, 0.3974, 0.8337], ["Ti", 0.219, 0.3783, 0.9027], ["O", 0.0685, 0.4385, 0.9265], ["Hf", 0.6067, 0.5712, 0.4692], ["Hf", 0.7606, 0.8514, 0.4403], ["O", 0.0145, 0.5391, 0.5036], ["Ti", 0.9219, 0.6594, 0.5874], ["O", 0.9793, 0.1997, 0.9561], ["Ti", 0.8983, 0.9569, 0.1651], ["O", 0.5957, 0.8654, 0.3526], ["O", 0.2471, 0.4091, 0.7386], ["O", 0.3602, 0.077, 0.7214], ["Ti", 0.3186, 0.5494, 0.4319], ["O", 0.1332, 0.0472, 0.8601], ["O", 0.8829, 0.9958, 0.4988], ["Ti", 0.2233, 0.7964, 0.5893], ["O", 0.3404, 0.8781, 0.4787], ["O", 0.3402, 0.9486, 0.9668], ["O", 0.4898, 0.3568, 0.7689], ["O", 0.5905, 0.8962, 0.0221], ["O", 0.9785, 0.3532, 0.6523], ["O", 0.0841, 0.1685, 0.4617], ["O", 0.231, 0.4029, 0.4575], ["Hf", 0.0101, 0.6115, 0.3336], ["O", 0.908, 0.6687, 0.9497], ["O", 0.7357, 0.0234, 0.1523], ["Ti", 0.0195, 0.7864, 0.9511], ["O", 0.0583, 0.7473, 0.6235], ["O", 0.7222, 0.2133, 0.0483], ["O", 0.8581, 0.6863, 0.435], ["Ti", 0.9859, 0.911, 0.6416], ["O", 0.7198, 0.3338, 0.2585], ["O", 0.2628, 0.8336, 0.7408], ["Ti", 0.7427, 0.489, 0.1817], ["O", 0.0427, 0.8656, 0.1041]]}, "structure_after_r2scan": {"lattice_angstrom": [[11.216, 0.274, 0.053], [0.274, 11.125, 0.212], [0.053, 0.212, 10.955]], "sites_fractional": [["Hf", 0.7845, 0.5668, 0.8993], ["O", 0.0872, 0.7615, 0.3657], ["Ti", 0.648, 0.8167, 0.714], ["O", 0.0648, 0.4346, 0.2876], ["Ti", 0.4369, 0.237, 0.3527], ["O", 0.8542, 0.8557, 0.2837], ["O", 0.8437, 0.8133, 0.6304], ["Ti", 0.2318, 0.3704, 0.2559], ["O", 0.258, 0.6105, 0.2874], ["O", 0.2, 0.9572, 0.2879], ["O", 0.2668, 0.2103, 0.3056], ["Ti", 0.3961, 0.4695, 0.6992], ["O", 0.1813, 0.7337, 0.9482], ["O", 0.8724, 0.9644, 0.9928], ["O", 0.4548, 0.6676, 0.3969], ["Ti", 0.451, 0.8464, 0.0473], ["Ti", 0.4411, 0.2021, 0.8244], ["Ti", 0.8333, 0.276, 0.955], ["Hf", 0.1824, 0.7877, 0.2205], ["Hf", 0.7522, 0.0776, 0.6695], ["O", 0.3103, 0.5159, 0.9165], ["O", 0.4418, 0.7064, 0.9758], ["O", 0.5672, 0.1352, 0.6876], ["O", 0.304, 0.2427, 0.9061], ["O", 0.7673, 0.2449, 0.6006], ["O", 0.4606, 0.484, 0.5392], ["O", 0.6742, 0.557, 0.0417], ["O", 0.8594, 0.5598, 0.7089], ["O", 0.4961, 0.8831, 0.7112], ["Hf", 0.0569, 0.3573, 0.4806], ["O", 0.9989, 0.8662, 0.823], ["Ti", 0.3309, 0.6693, 0.8701], ["Ti", 0.9268, 0.1303, 0.4017], ["Hf", 0.0239, 0.4907, 0.083], ["O", 0.6486, 0.7298, 0.559], ["O", 0.8641, 0.4121, 0.0461], ["O", 0.3779, 0.8213, 0.2037], ["Hf", 0.6883, 0.0326, 0.9709], ["Hf", 0.2282, 0.0488, 0.424], ["O", 0.6525, 0.9669, 0.5647], ["Ti", 0.6822, 0.1727, 0.218], ["O", 0.0737, 0.6499, 0.1527], ["O", 0.7101, 0.9446, 0.8011], ["Ti", 0.8271, 0.3894, 0.6676], ["O", 0.9011, 0.2994, 0.4084], ["O", 0.8737, 0.5626, 0.2104], ["O", 0.7333, 0.4543, 0.5299], ["O", 0.5358, 0.1264, 0.9324], ["Ti", 0.4488, 0.8233, 0.358], ["Ti", 0.9661, 0.0521, 0.8763], ["O", 0.6518, 0.5636, 0.3116], ["O", 0.7495, 0.1429, 0.3762], ["O", 0.6798, 0.6932, 0.8194], ["O", 0.562, 0.2873, 0.4449], ["O", 0.3912, 0.3961, 0.2926], ["Ti", 0.4876, 0.0256, 0.6136], ["O", 0.5219, 0.165, 0.234], ["O", 0.9571, 0.0869, 0.249], ["O", 0.7903, 0.1458, 0.844], ["Ti", 0.7192, 0.3084, 0.4353], ["Ti", 0.271, 0.9697, 0.8177], ["O", 0.4217, 0.6241, 0.7376], ["O", 0.1899, 0.394, 0.0975], ["O", 0.2604, 0.6377, 0.5404], ["O", 0.9387, 0.0559, 0.7067], ["O", 0.4018, 0.1019, 0.47], ["O", 0.1306, 0.9447, 0.5613], ["O", 0.7737, 0.3914, 0.8298], ["Ti", 0.2169, 0.3891, 0.889], ["O", 0.0642, 0.4414, 0.9105], ["Hf", 0.6017, 0.5823, 0.4806], ["Hf", 0.7584, 0.8546, 0.4451], ["O", 0.0116, 0.5374, 0.5006], ["Ti", 0.9276, 0.6551, 0.5954], ["O", 0.9738, 0.1893, 0.9656], ["Ti", 0.901, 0.9588, 0.1697], ["O", 0.5979, 0.8666, 0.3533], ["O", 0.248, 0.4114, 0.7196], ["O", 0.354, 0.0806, 0.7238], ["Ti", 0.324, 0.5416, 0.4192], ["O", 0.1327, 0.0402, 0.8555], ["O", 0.8805, 0.9948, 0.5045], ["Ti", 0.2228, 0.7886, 0.584], ["O", 0.3409, 0.8782, 0.4829], ["O", 0.3463, 0.9441, 0.96], ["O", 0.4893, 0.3536, 0.7746], ["O", 0.5969, 0.8904, 0.0313], ["O", 0.9773, 0.3426, 0.6472], ["O", 0.0825, 0.1666, 0.4603], ["O", 0.2267, 0.4058, 0.4476], ["Hf", 0.992, 0.6197, 0.3292], ["O", 0.9297, 0.6441, 0.9628], ["O", 0.7341, 0.0241, 0.1626], ["Ti", 0.0299, 0.776, 0.9684], ["O", 0.061, 0.7405, 0.6314], ["O", 0.7175, 0.2167, 0.0515], ["O", 0.8523, 0.6868, 0.4423], ["Ti", 0.9852, 0.9036, 0.6472], ["O", 0.7144, 0.3379, 0.2553], ["O", 0.2671, 0.8163, 0.7418], ["Ti", 0.7315, 0.497, 0.1847], ["O", 0.0482, 0.8742, 0.1078]]}, "run_times": ["r²SCAN and HSE06 on the channel's crystal in our DFT code (8 atoms): 59 s on 16 vCPUs (AMD EPYC).", "melt and quench of the insulator on the channel with PET-MAD, 10 runs (280 atoms): 1,300 to 1,727 s each on 16 vCPUs (AMD EPYC, Intel Xeon).", "r²SCAN relaxation of the stack in our DFT code, 10 runs (280 atoms): 695 to 1,142 s each on 16 vCPUs (AMD EPYC, Intel Xeon).", "melt, quench and vibrations of the glass with PET-MAD, on its energy's gradient, 6 runs (102 atoms): 4,078 to 4,319 s each on 4 vCPUs (AMD EPYC).", "r²SCAN relaxation of the glass in our DFT code, 6 runs (102 atoms): 180 to 432 s each on 16 vCPUs (AMD EPYC).", "levels of the glass in our DFT code, once with HSE06 and twice with dielectric-dependent PBE0, 6 runs (102 atoms): 377 to 1,117 s each on 16 vCPUs (AMD EPYC, Intel Xeon)."]}